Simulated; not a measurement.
{"material": "amorphous Al₂Ti₂O₇ on monolayer WS₂", "family": "amorphous insulators on monolayer channels", "design": {"channel": "WS2", "host": "Ti", "guest": "Al", "share": 0.5, "nitrogen": 0}, "what": "one periodic stack of amorphous Al₂Ti₂O₇ and monolayer WS₂, with two interfaces", "formula": "Al22Ti22W12H8O81S24", "method": "A stack is periodic, with one perfect trigonal prismatic sheet of 12 formula units between the two faces of a film of the insulator. The film was melted and quenched alone by the learned potential PET-MAD, with every mass set to 25 u, and four hydrogens on each face, which extra anions balance (two H₂O in an oxide). Restraints kept it within 21 Å, the anions apart, and each hydrogen on an anion near its face. That potential, with D3's dispersion, laid the sheet on the film and set the stack's height. Then r²SCAN+rVV10 relaxed its atoms for up to about eight steps at Γ, and r²SCAN at one other k-point lined up the sheet and the film's middle by the potentials at their atoms. The insulator's edges are medians over 6 cells of the glass alone, which PET-MAD quenched and r²SCAN relaxed. They are from PBE0 with 1/ε∞ of exact exchange, in one snapshot of PET-MAD's zero-point and 300 K vibrations. The sheet is cut from the 2H crystal, as r²SCAN+rVV10 relaxes that. Its edges are the free sheet's in HSE06, each moved as spin–orbit coupling moves r²SCAN's. The code is our DFT code, but for the crystal, the spin–orbit shifts and the glass's ε∞, which are VASP's.", "check_against_measurements": {"summary": "This method failed its check, against 20 barriers for holes by photoemission on MoS₂ and WS₂ of one or more layers. A change of insulator was 1.31 eV off (root mean square), where 0.5 was allowed and predicting no change gives 1.28. The values were 1.0 eV off, and the worst, one each of TiO₂ and ZnO, 2.5 eV. Three changes of channel on silica were 0.95 eV off, against 0.57. Six conduction edges by internal photoemission were from 0.4 eV too low to 1.4 eV too high. These figures are from before hydrogen was tethered to the anions in the melt. The channel's gap, which the barrier for electrons subtracts, is unchecked, as are the density, the permittivity and the bonds.", "properties": {}}, "caveats": ["The barriers rest on the dipoles of the film's faces, which the potential and the assumed amount of hydrogen set, and the standard errors leave that out. The potential feels no long-range field, and nothing keeps a film unpolarised. So a stack's barriers are for the film's middle, between faces whose own can differ by 2 eV. An insulator that is grown on a sheet may meet it quite differently, and its screening of the sheet's gap isn't included.", "A stack has a gap if r²SCAN gives it over 0.3 eV at its one k-point. The others are averaged in, and the mean is unsound if they are the majority.", "By our own rule, a cell is partly crystallised if its cations' strongest Bragg peak is over half a perfect crystal's. Glassy ones have 0.15 to 0.4 of it, and some lie between.", "The hybrid's gaps of these glasses can miss those of real films by about 2 eV either way. Silica's is 9.9 eV against a measured 8.9 (Afanas'ev and Stesmans, 2000).", "The quick quench leaves defects in some films, such as molecules of water, or silicon with under four anions."], "against_photoemission": "This very pair wasn't compared. In the check's Al₂O₃ on monolayer WS₂, the barrier for holes is 0.32 eV above one group's measured value. This design may miss by another amount.", "this_stack": {"electron_barrier_ev": 0.38, "hole_barrier_ev": 3.098, "r2scan_gap_at_one_k_point_ev": 1.444}, "mean_of_all_stacks": {"electron_barrier_ev": 0.71, "hole_barrier_ev": 2.771, "percent_with_a_gap": 100.0}, "partly_crystallised": false, "strongest_bragg_peak_of_the_cations": 0.209, "closest_pair_across_without_hydrogen": {"atoms": "S–O", "angstrom": 2.92}, "hydrogens_on_no_anion": 0, "oxygens_with_two_or_more_hydrogens": 1, "quench_ps": 13.8, "structure_from_learned_potential": {"lattice_angstrom": [[10.97, 0.0, 0.0], [-5.485, 9.5, 0.0], [0.0, 0.0, 23.897]], "sites_fractional": [["W", 0.1753, 0.6778, 0.0671], ["S", 0.8429, 0.3452, 0.0011], ["S", 0.8412, 0.3439, 0.1323], ["W", 0.3416, 0.0116, 0.0656], ["S", 0.0081, 0.6779, 0.0026], ["S", 0.0089, 0.6782, 0.1323], ["W", 0.1751, 0.1777, 0.0665], ["S", 0.8418, 0.8446, 0.0014], ["S", 0.8418, 0.8447, 0.1323], ["W", 0.3418, 0.511, 0.0669], ["S", 0.0085, 0.1785, 0.0013], ["S", 0.009, 0.1782, 0.1323], ["W", 0.5083, 0.8445, 0.0664], ["S", 0.1746, 0.5105, 0.0022], ["S", 0.1756, 0.5117, 0.1323], ["W", 0.5083, 0.3443, 0.0663], ["S", 0.1743, 0.011, 0.0006], ["S", 0.1764, 0.012, 0.1317], ["W", 0.6763, 0.6781, 0.0666], ["S", 0.3419, 0.3455, 0.0012], ["S", 0.342, 0.3447, 0.1318], ["W", 0.8423, 0.0113, 0.0668], ["S", 0.5094, 0.6778, 0.0019], ["S", 0.5092, 0.6778, 0.1314], ["W", 0.6755, 0.1781, 0.0663], ["S", 0.3412, 0.8428, 0.0008], ["S", 0.3413, 0.8466, 0.1308], ["W", 0.8413, 0.5102, 0.0671], ["S", 0.5094, 0.1786, 0.0006], ["S", 0.5081, 0.1777, 0.1313], ["W", 0.0088, 0.8456, 0.0669], ["S", 0.6757, 0.5114, 0.0014], ["S", 0.6742, 0.5109, 0.132], ["W", 0.0079, 0.3442, 0.0671], ["S", 0.6753, 0.0106, 0.0012], ["S", 0.6746, 0.0111, 0.1318], ["Al", 0.3254, 0.7193, 0.2975], ["Ti", 0.2112, 0.3722, 0.7518], ["O", 0.1156, 0.3109, 0.3927], ["Ti", 0.2295, 0.9388, 0.7673], ["O", 0.6714, 0.4981, 0.5877], ["Al", 0.3915, 0.7523, 0.7606], ["O", 0.2413, 0.1673, 0.6303], ["O", 0.4491, 0.8596, 0.5827], ["O", 0.2795, 0.0719, 0.8232], ["O", 0.1835, 0.9701, 0.3735], ["Ti", 0.3058, 0.9329, 0.5405], ["O", 0.75, 0.9664, 0.4212], ["O", 0.9798, 0.5468, 0.7781], ["Al", 0.5036, 0.362, 0.3659], ["Ti", 0.0927, 0.5581, 0.5374], ["O", 0.244, 0.4301, 0.6777], ["O", 0.4238, 0.088, 0.7309], ["O", 0.02, 0.3458, 0.7341], ["O", 0.655, 0.7301, 0.6373], ["O", 0.2627, 0.7521, 0.5121], ["O", 0.3668, 0.7162, 0.2283], ["O", 0.9833, 0.4185, 0.2531], ["O", 0.2906, 0.5606, 0.7793], ["O", 0.2363, 0.5374, 0.3202], ["O", 0.9517, 0.5052, 0.6696], ["O", 0.8254, 0.5125, 0.4422], ["O", 0.5321, 0.9362, 0.7492], ["O", 0.1513, 0.2993, 0.5572], ["Ti", 0.251, 0.3792, 0.3419], ["O", 0.959, 0.5981, 0.5384], ["O", 0.9217, 0.73, 0.3539], ["O", 0.5264, 0.0797, 0.3979], ["Ti", 0.8798, 0.3535, 0.7782], ["O", 0.0926, 0.6179, 0.8859], ["Al", 0.78, 0.0803, 0.4807], ["O", 0.5884, 0.5208, 0.4869], ["Ti", 0.4276, 0.5816, 0.8422], ["Ti", 0.1161, 0.9633, 0.6264], ["O", 0.3048, 0.3728, 0.8298], ["Ti", 0.5184, 0.6258, 0.4389], ["O", 0.5231, 0.2985, 0.6603], ["O", 0.5634, 0.5668, 0.8796], ["Al", 0.2996, 0.3273, 0.5923], ["O", 0.1916, 0.6016, 0.6095], ["O", 0.9828, 0.002, 0.5834], ["O", 0.9777, 0.3774, 0.5798], ["O", 0.4276, 0.5102, 0.6014], ["O", 0.5188, 0.5405, 0.7177], ["O", 0.6716, 0.3339, 0.5204], ["Al", 0.4502, 0.7995, 0.5063], ["Ti", 0.1374, 0.0833, 0.314], ["O", 0.8049, 0.7252, 0.5368], ["O", 0.6662, 0.4362, 0.3383], ["Al", 0.96, 0.8866, 0.5264], ["O", 0.2376, 0.2025, 0.4598], ["O", 0.3355, 0.4631, 0.476], ["O", 0.4013, 0.7226, 0.6861], ["Ti", 0.8561, 0.8744, 0.396], ["O", 0.0782, 0.1692, 0.7618], ["O", 0.7712, 0.2284, 0.451], ["O", 0.7348, 0.0817, 0.329], ["O", 0.772, 0.0726, 0.5583], ["Al", 0.7909, 0.7622, 0.6847], ["O", 0.3466, 0.6284, 0.895], ["Al", 0.0947, 0.8258, 0.327], ["O", 0.1165, 0.9437, 0.2708], ["Ti", 0.3745, 0.2602, 0.8079], ["Al", 0.6748, 0.9159, 0.7678], ["Ti", 0.5683, 0.1646, 0.4732], ["O", 0.683, 0.7066, 0.4019], ["O", 0.1763, 0.0044, 0.7058], ["O", 0.8818, 0.3293, 0.8524], ["O", 0.9604, 0.9104, 0.4552], ["Ti", 0.5704, 0.9447, 0.3892], ["O", 0.778, 0.607, 0.718], ["Ti", 0.7704, 0.5354, 0.5147], ["Ti", 0.605, 0.4402, 0.7236], ["O", 0.4884, 0.2769, 0.4333], ["O", 0.5083, 0.1164, 0.5617], ["O", 0.9578, 0.0092, 0.342], ["O", 0.9721, 0.1977, 0.6487], ["O", 0.4698, 0.8506, 0.3305], ["O", 0.4112, 0.2924, 0.5502], ["O", 0.5459, 0.7547, 0.8], ["Ti", 0.9334, 0.1257, 0.7198], ["O", 0.5518, 0.7194, 0.5189], ["O", 0.1711, 0.2575, 0.284], ["O", 0.4392, 0.4828, 0.3756], ["O", 0.9372, 0.4676, 0.3635], ["O", 0.0512, 0.8005, 0.7875], ["Al", 0.9659, 0.1623, 0.5718], ["Al", 0.9044, 0.4017, 0.4341], ["O", 0.0608, 0.4513, 0.4726], ["Ti", 0.1446, 0.3038, 0.4706], ["Al", 0.6054, 0.0317, 0.5847], ["O", 0.282, 0.8002, 0.7996], ["O", 0.178, 0.7531, 0.6993], ["O", 0.1554, 0.7096, 0.3081], ["Al", 0.3028, 0.775, 0.6405], ["O", 0.3504, 0.0345, 0.4753], ["O", 0.3272, 0.2232, 0.3504], ["O", 0.4567, 0.7574, 0.4315], ["Al", 0.4178, 0.3551, 0.4828], ["Al", 0.4294, 0.583, 0.6669], ["O", 0.3342, 0.2815, 0.7362], ["O", 0.2752, 0.9253, 0.6215], ["O", 0.8048, 0.9087, 0.7254], ["Al", 0.5621, 0.3053, 0.5835], ["Ti", 0.6042, 0.1186, 0.7214], ["O", 0.7818, 0.1143, 0.7651], ["Al", 0.8229, 0.55, 0.369], ["Al", 0.1036, 0.6871, 0.8199], ["Al", 0.3468, 0.1651, 0.6864], ["O", 0.6443, 0.0969, 0.6535], ["Ti", 0.6181, 0.638, 0.5702], ["Al", 0.3014, 0.1092, 0.4168], ["O", 0.7171, 0.313, 0.7421], ["O", 0.9607, 0.8004, 0.6597], ["O", 0.9648, 0.1588, 0.4921], ["Al", 0.0635, 0.5172, 0.3112], ["Ti", 0.9898, 0.6596, 0.7078], ["O", 0.5746, 0.9882, 0.4889], ["O", 0.562, 0.3799, 0.7985], ["O", 0.123, 0.9018, 0.5469], ["Ti", 0.056, 0.4232, 0.6465], ["H", 0.0351, 0.3863, 0.2313], ["H", 0.4558, 0.7945, 0.2176], ["H", 0.8259, 0.0868, 0.3325], ["H", 0.7513, 0.1738, 0.3188], ["H", 0.9416, 0.4111, 0.8755], ["H", 0.0723, 0.6528, 0.9197], ["H", 0.2559, 0.627, 0.8934], ["H", 0.6157, 0.527, 0.8627]]}, "structure_after_r2scan": {"lattice_angstrom": [[10.97, 0.0, 0.0], [-5.485, 9.5, 0.0], [0.0, 0.0, 23.897]], "sites_fractional": [["W", 0.1846, 0.6938, 0.0672], ["S", 0.8513, 0.3611, 0.0008], ["S", 0.8489, 0.3591, 0.1323], ["W", 0.3505, 0.0276, 0.0656], ["S", 0.0173, 0.6943, 0.0023], ["S", 0.0175, 0.6943, 0.1327], ["W", 0.1843, 0.1943, 0.0664], ["S", 0.8516, 0.8612, 0.0008], ["S", 0.8511, 0.861, 0.1324], ["W", 0.3511, 0.5272, 0.0667], ["S", 0.0172, 0.1943, 0.001], ["S", 0.0174, 0.1933, 0.1325], ["W", 0.5173, 0.8604, 0.0662], ["S", 0.1832, 0.5261, 0.0021], ["S", 0.1841, 0.5266, 0.1327], ["W", 0.5176, 0.3609, 0.0661], ["S", 0.1834, 0.0277, 0.0004], ["S", 0.1854, 0.0284, 0.1321], ["W", 0.6855, 0.6941, 0.0663], ["S", 0.3506, 0.3611, 0.0006], ["S", 0.3512, 0.3605, 0.1322], ["W", 0.8507, 0.0271, 0.0665], ["S", 0.5186, 0.6938, 0.001], ["S", 0.5195, 0.694, 0.1314], ["W", 0.6838, 0.1938, 0.066], ["S", 0.35, 0.8594, 0.0004], ["S", 0.3512, 0.863, 0.1314], ["W", 0.8503, 0.5264, 0.067], ["S", 0.5176, 0.1945, 0.0001], ["S", 0.517, 0.1937, 0.1315], ["W", 0.018, 0.862, 0.0669], ["S", 0.6853, 0.5273, 0.0008], ["S", 0.6837, 0.5268, 0.1323], ["W", 0.0167, 0.3601, 0.0671], ["S", 0.6842, 0.0269, 0.0005], ["S", 0.6836, 0.0273, 0.1319], ["Al", 0.3222, 0.7169, 0.2974], ["Ti", 0.2121, 0.3689, 0.7507], ["O", 0.1153, 0.3079, 0.393], ["Ti", 0.2273, 0.9334, 0.7663], ["O", 0.6696, 0.4947, 0.5883], ["Al", 0.3919, 0.749, 0.761], ["O", 0.2383, 0.1625, 0.6304], ["O", 0.4447, 0.8556, 0.582], ["O", 0.279, 0.0669, 0.8214], ["O", 0.1806, 0.9657, 0.3739], ["Ti", 0.3024, 0.9287, 0.541], ["O", 0.7453, 0.9605, 0.4216], ["O", 0.9783, 0.5411, 0.7778], ["Al", 0.5019, 0.3587, 0.3666], ["Ti", 0.0906, 0.5544, 0.5372], ["O", 0.2449, 0.425, 0.6762], ["O", 0.418, 0.0745, 0.7274], ["O", 0.0214, 0.3429, 0.7337], ["O", 0.6451, 0.72, 0.6391], ["O", 0.2592, 0.7486, 0.5112], ["O", 0.3645, 0.7097, 0.2292], ["O", 0.9734, 0.402, 0.2579], ["O", 0.2916, 0.5574, 0.7784], ["O", 0.234, 0.5356, 0.3213], ["O", 0.9507, 0.5003, 0.6705], ["O", 0.8202, 0.5076, 0.443], ["O", 0.5326, 0.9333, 0.7512], ["O", 0.1483, 0.2957, 0.5574], ["Ti", 0.2501, 0.378, 0.3417], ["O", 0.958, 0.5963, 0.5389], ["O", 0.9189, 0.7281, 0.3549], ["O", 0.522, 0.0769, 0.3983], ["Ti", 0.8792, 0.3479, 0.7773], ["O", 0.0902, 0.6135, 0.8855], ["Al", 0.7771, 0.0758, 0.4804], ["O", 0.5848, 0.5184, 0.4886], ["Ti", 0.4244, 0.5768, 0.8419], ["Ti", 0.1116, 0.9591, 0.6265], ["O", 0.2997, 0.368, 0.8291], ["Ti", 0.5158, 0.623, 0.4391], ["O", 0.5199, 0.2937, 0.6604], ["O", 0.5606, 0.5596, 0.8773], ["Al", 0.2957, 0.325, 0.5938], ["O", 0.1893, 0.5979, 0.6093], ["O", 0.9795, 0.9981, 0.5833], ["O", 0.974, 0.3737, 0.5795], ["O", 0.4253, 0.5083, 0.6005], ["O", 0.513, 0.5331, 0.719], ["O", 0.6691, 0.3311, 0.5208], ["Al", 0.4472, 0.7967, 0.5053], ["Ti", 0.135, 0.0799, 0.3149], ["O", 0.8022, 0.7219, 0.5377], ["O", 0.6642, 0.4342, 0.339], ["Al", 0.9573, 0.883, 0.5263], ["O", 0.2357, 0.1994, 0.4601], ["O", 0.3321, 0.4601, 0.4766], ["O", 0.3993, 0.72, 0.6862], ["Ti", 0.8537, 0.8696, 0.3958], ["O", 0.08, 0.1668, 0.7605], ["O", 0.7675, 0.2242, 0.4518], ["O", 0.7389, 0.0826, 0.3316], ["O", 0.7691, 0.0684, 0.5579], ["Al", 0.7862, 0.7558, 0.6851], ["O", 0.3442, 0.6252, 0.8943], ["Al", 0.0913, 0.8221, 0.3271], ["O", 0.1117, 0.9407, 0.2715], ["Ti", 0.3726, 0.2572, 0.8097], ["Al", 0.6754, 0.9125, 0.7689], ["Ti", 0.5655, 0.1625, 0.4735], ["O", 0.6807, 0.7008, 0.4027], ["O", 0.1715, 0.9994, 0.7056], ["O", 0.8801, 0.3207, 0.8512], ["O", 0.9586, 0.9064, 0.4552], ["Ti", 0.5696, 0.9445, 0.3883], ["O", 0.7741, 0.6012, 0.7183], ["Ti", 0.7692, 0.5331, 0.5158], ["Ti", 0.5999, 0.4332, 0.7242], ["O", 0.4871, 0.2753, 0.4347], ["O", 0.5061, 0.1136, 0.5623], ["O", 0.9546, 0.0074, 0.3431], ["O", 0.9694, 0.1948, 0.6484], ["O", 0.4673, 0.8502, 0.3304], ["O", 0.408, 0.2905, 0.5513], ["O", 0.5453, 0.7502, 0.7998], ["Ti", 0.9328, 0.1205, 0.7192], ["O", 0.5501, 0.718, 0.5185], ["O", 0.1719, 0.2543, 0.2848], ["O", 0.4367, 0.4786, 0.3764], ["O", 0.9366, 0.468, 0.365], ["O", 0.0474, 0.7922, 0.785], ["Al", 0.9627, 0.1589, 0.5716], ["Al", 0.8999, 0.3974, 0.4342], ["O", 0.0562, 0.4464, 0.4729], ["Ti", 0.1418, 0.3001, 0.4707], ["Al", 0.6023, 0.0271, 0.5844], ["O", 0.2787, 0.7949, 0.7983], ["O", 0.1739, 0.7498, 0.698], ["O", 0.1521, 0.7061, 0.3081], ["Al", 0.3002, 0.7711, 0.6406], ["O", 0.3481, 0.0324, 0.4761], ["O", 0.3273, 0.2187, 0.3512], ["O", 0.4551, 0.7548, 0.431], ["Al", 0.4142, 0.352, 0.4836], ["Al", 0.4372, 0.5865, 0.6661], ["O", 0.3357, 0.2749, 0.737], ["O", 0.2734, 0.9224, 0.6213], ["O", 0.8027, 0.9032, 0.7254], ["Al", 0.5587, 0.3017, 0.5838], ["Ti", 0.6014, 0.1125, 0.7211], ["O", 0.7834, 0.1097, 0.7646], ["Al", 0.8207, 0.5477, 0.3698], ["Al", 0.1013, 0.6816, 0.8197], ["Al", 0.3434, 0.1582, 0.6862], ["O", 0.6427, 0.0893, 0.6534], ["Ti", 0.6134, 0.6329, 0.5693], ["Al", 0.2989, 0.1054, 0.417], ["O", 0.7146, 0.3049, 0.7415], ["O", 0.9553, 0.7948, 0.6592], ["O", 0.9619, 0.1543, 0.492], ["Al", 0.0606, 0.5135, 0.3119], ["Ti", 0.9861, 0.6555, 0.7086], ["O", 0.5712, 0.9853, 0.489], ["O", 0.5608, 0.3726, 0.7985], ["O", 0.1188, 0.8967, 0.5474], ["Ti", 0.0548, 0.4199, 0.6462], ["H", 0.0244, 0.3813, 0.2304], ["H", 0.4573, 0.7816, 0.2186], ["H", 0.829, 0.0847, 0.333], ["H", 0.7467, 0.1548, 0.3063], ["H", 0.9383, 0.3989, 0.8761], ["H", 0.0693, 0.6478, 0.9194], ["H", 0.2522, 0.6216, 0.8941], ["H", 0.6172, 0.5229, 0.8619]]}, "definitions": "The barrier for holes is the channel's valence edge less the insulator's, and that for electrons is the insulator's conduction edge less the channel's. By our own rule, the glass's valence edge passes over one filled level for every 20 anions, which in oxides usually puts it 0.2 to 0.7 eV under the highest, and with nitrogen can put it further. Its conduction edge passes over up to as many empty levels that are spread over fewer than ten atoms.", "run_times": ["r²SCAN and HSE06 on the channel in our DFT code, 2 runs (3 to 12 atoms): 22 to 28 s each on 16 vCPUs (AMD EPYC, Intel Xeon).", "melt, quench and vibrations of the glass with PET-MAD, 6 runs (110 atoms): 818 to 1,363 s each on 4 vCPUs (Intel Xeon).", "r²SCAN relaxation of the glass in our DFT code, 6 runs (110 atoms): 114 to 442 s each on 16 vCPUs (AMD EPYC, Intel Xeon).", "levels of the glass in our DFT code, once with HSE06 and twice with dielectric-dependent PBE0, 6 runs (110 atoms): 258 to 387 s each on 16 vCPUs (AMD EPYC, Intel Xeon).", "melt and quench of the film with PET-MAD, 16 runs (133 atoms): 1,042 to 1,941 s each on 4 vCPUs (Intel Xeon).", "relaxation of the sheet on the film with PET-MAD and D3, 16 runs (169 atoms): 486 to 918 s each on 4 vCPUs (AMD EPYC).", "r²SCAN+rVV10 relaxation of the stack in our DFT code, 16 runs (169 atoms): 56 to 456 s each on 16 vCPUs (AMD EPYC, Intel Xeon)."]}